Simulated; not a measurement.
{"formula": "CaP4O11", "space_group": "Cmce", "property": "point defect", "of": {"defect": "O vacancy", "site": ["O", "16g", 0.1266, 0.1502, 0.601]}, "method": {"name": "r²SCAN supercell at one k-point, searched from several starting structures in PBEsol, corrected for its size, and set against HSE06's band edges", "program": "VASP 6.6.1, with our DFT code for the band edges and the permittivity, and pydefect 0.10.1 for the correction", "known_error": "Seven anion vacancies' levels were 0.6 eV from measured ones on average; formation energies were 0.5 eV off for Schottky and Frenkel pairs, nearly all in halides, and a like calculation of neutral oxygen vacancies was 0.8 eV off."}, "notes": ["The remaining notes are on the crystal's structure and ground state.", "The gap in r²SCAN is typically 20 to 30% too narrow, by our tests."], "caution": "Some of these results are doubtful; see the notes after them.", "values": {"host_band_gap_eV": 7.4, "stable_charges": [2, 0], "further_charges_may_be_stable": true, "transition_levels": [{"charges": "+2/0", "above_valence_band_eV": 1.56, "below_conduction_band_eV": 5.84}], "formation_energy_with_fermi_level_at_valence_band_top_eV": {"+2": -2.43, "+1": -0.66, "0": 0.69}, "formation_energy_with_fermi_level_in_mid_gap_eV": 0.69, "growth_for_these_energies": {"favours_the_defect": "most", "chemical_potentials_from_elements_at_0_K_eV": {"O": -3.04}, "in_equilibrium_with": ["elemental P", "solid CaP₂O₆"]}, "opposite_growth": {"chemical_potentials_from_elements_at_0_K_eV": {"O": -1.1}, "in_equilibrium_with": ["O₂ gas at 1000 K and 1 bar"], "adds_to_formation_energy_eV": 1.94}, "capture_of_a_carrier": {"charge_before": 2, "captures": "electron", "zero_phonon_line_eV": 5.64, "relaxation_energy_eV": null, "mean_phonon_energy_meV": null, "huang_rhys_factor": null, "classical_barrier_to_nonradiative_capture_eV": null, "emission_peak_if_radiative_eV": null, "emission_width_at_300_K_eV": null}}, "structure": {"cell": {"a": 12.715, "b": 12.182, "c": 12.708}, "sites": [["Ca", "8f", 0, 0.2335, 0.0281], ["P", "8d", 0.1792, 0, 0], ["P", "8f", 0, 0.094, 0.2876], ["P", "16g", 0.1736, 0.0619, 0.6622], ["O", "8e", 0.25, 0.3905, 0.25], ["O", "8f", 0, 0.1339, 0.3969], ["O", "8f", 0, 0.1667, 0.1958], ["O", "16g", 0.0979, 0.0096, 0.2697], ["O", "16g", 0.1251, 0.1047, 0.9788], ["O", "16g", 0.1266, 0.1502, 0.601], ["O", "16g", 0.2386, 0.0238, 0.403]], "relaxed_in": "r²SCAN", "starting_structure": "a calculated one from the Materials Project"}, "ground_state": {"method": "r²SCAN", "program": "our DFT code", "energy_above_hull_meV_per_atom": 0, "magnetic_order": "none"}, "notes_on_the_results": {"notes": ["Charges from +2 to 0 were calculated, in a supercell of 128 atoms whose images lie 12.2 Å apart. There, at one mean-value k-point, away from Γ, VASP relaxed about 14 defect structures with PBEsol, and then, with r²SCAN, the best at each charge that the defect held. A relaxation stops, often at its first step in the second functional, once it is predicted to gain under 4 meV more in the first or 8 meV in the second, and that gain is counted. One that runs out of steps may have up to 50 meV left. The size correction (after Kumagai and Oba) uses a static permittivity of 3.9 to 5.7 by axis. Of the two sites on which it settled, it is on the one that is lowest at a charge of +2, by 0.46 eV in PBEsol. Its other charges were started only there, and on another site its levels may differ. Of the seven sites that O has, only three were calculated.", "Aligned by the mean electrostatic potential, HSE06's valence-band top lies 0.85 eV below r²SCAN's, and its conduction-band bottom 0.32 eV above r²SCAN's, whose gap is 6.23 eV with the supercell's settings. Unless it is said below, a deep level stays put while those edges move, so its depth changes by that edge's shift.", "The level (+2/0) takes more than one electron at once (negative U), and there the charge +1 lies 0.20 eV higher.", "At a charge of +2, one O atom nearby moves 1.6 Å, to lie between two empty sites, and then has 2 P at 1.60 to 1.66 Å, while 2 other O atoms move 0.9 to 1.1 Å towards the site. At a charge of 0, its nearest P (at first 1.45 Å away) moves about 0.2 Å inwards.", "At a charge of +2 the defect can capture an electron from the conduction-band bottom, which frees 5.64 eV. The energy that the atoms then give to phonons is too sensitive to the small forces that were left on the initial structure, so it isn't given, and nor is what follows from it. Any error in HSE06's gap passes into these energies. This capture is at the level (+2/+1), 1.76 eV above the valence-band top and 5.64 eV below the conduction-band bottom. That isn't among the levels above, since the state at a charge of +1 misses being stable by 0.20 eV where it comes nearest. In that state, with one unpaired electron and 63% of the atoms' spin on one P and one O, its nearest P (at first 1.45 Å away) moves by under 0.05 Å on average. The electron is taken from its band's edge, though by this method it first traps itself in this crystal, by 1.98 eV, which would lower the zero-phonon line by as much.", "At a charge of +2 at least one starting structure didn't settle, or rearranged the whole cell, and is left out. It didn't settle on every site, so a lower one may have been missed. No run was made at a negative charge, since the search stops where PBEsol shows no level of the defect's own for more electrons, so such a state isn't ruled out.", "O₂ is taken as no richer than at 1000 K and 1 bar, and all else is at 0 K. With the Fermi level less than 1.21 eV above the valence-band top its energy is below zero, so it would form until it had pushed the Fermi level back.", "Only the nearest neighbours are listed, so longer bonds may be left out. HSE06 often makes so wide a gap too narrow, by a few tenths of an eV or, in the widest, by over 2 eV, so levels may lie further from one edge or both than is given, and one just inside the true gap may be missed. The edges' error also passes into the formation energies of charged states, and of those with a shallow or localised carrier.", "At +2 the search also started with the cation that has lost its O bonded to another anion nearby. The sites were compared without such starts, which only the reported one had. Where that left a charge with several likely forms, r²SCAN relaxed each, and chose among them. A lower form that none of the starts leads to isn't ruled out."]}, "run_times": {"this_property": ["Our DFT code, r²SCAN single point (64 atoms, 16 k-points): 17 s on 16 vCPUs (Intel Xeon).", "Our DFT code, HSE06 single point with band energies (64 atoms, 8 k-points, bands at 1 k-point): 4.5 min on 32 vCPUs (Intel Xeon).", "Our DFT code, r²SCAN single point with band energies (64 atoms, 32 k-points, bands at 4 k-points): 11 s on 16 vCPUs (AMD EPYC).", "Our DFT code, r²SCAN DFPT Γ-point phonons, permittivity and Born charges with their ground state (64 atoms, 16 k-points, further k-points of its own for the field's response): 9.6 min on 16 vCPUs (Intel Xeon).", "pydefect, finite-size charge corrections, 14 runs: 2 to 3 s each on 4 vCPUs, summing to 36 s.", "Its runs, timed or not, include those on the perfect crystal, and any on an element, but not those behind its hull of competing phases."]}}